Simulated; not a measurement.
{"material": "amorphous SiO₂/largely crystalline HfO₂ with an oxide layer of 75% Al and 25% Ag", "family": "dipole layers between amorphous silica and largely crystalline hafnia", "design": {"dopant": "Al", "codopant": "Ag", "share": 25}, "added_cations_1e14_per_cm2": {"Ag": 1.81, "Al": 5.44}, "method": "Learned potentials made this structure. NEP89 quenched the two films, and PET-MAD relaxed them, and then, with every mass set to 25 u, melted the middle of the stack at 5000 K, held it at 3200 K for 4.5 ps, cooled it to 1400 K in 9 ps and then to 100 K, and relaxed it. r²SCAN at 500 eV (PAW, Γ point, dipole correction) then relaxed it for up to 12 steps, towards 0.12 eV/Å. Atoms tagged 0 stayed where the potentials put them, and those tagged 2 moved as one body. The undoped stacks' and crystalline oxides' values were calculated beforehand in the DFT code, with the same PAW files. A threshold shift is the vacuum step of a blank, which is the same stack with a layer of HfO₂, less this stack's.", "check_against_measurements": "This method missed its check: for six elements, differences between mean shifts were 0.32 V off, where 0.25 was allowed and predicting no change gives 0.44. That supports a large change's direction, and not its size. The other quantities are unchecked. No measured shift was compared for Ag. Measured with Al alone, in other stacks: +40 mV for each 10¹⁴/cm² (Suarez-Segovia et al., IEEE Electron Device Letters), and +0.12 V for 0.56 nm of its oxide (Zheng et al., IEEE Transactions on Electron Devices, 2022).", "limits": "There is no silicon channel, gate metal or fixed charge, and the layer was put at the interface by hand. The potentials have no explicit long-range electrostatics. PET-MAD's energies favour large dipoles more than r²SCAN's do, so it probably exaggerates differences between layers. The slab's free faces can set its gap. The melt's height is fixed by an assumed volume for each oxide, which the added thickness mostly repeats.", "note": "This is one small glass. Its step scatters from glass to glass by 0.6 to 1.2 V, depending on the layer, so only the mean of many is a prediction. A state's shares are as the DFT code divides it among the atoms, and another division would give other shares.", "zero_of_the_shifts": "The blank only adds HfO₂ to HfO₂, which should shift nothing, yet its vacuum step lies 0.26 ± 0.05 V from that of the stack with no layer, for an unknown cause. So the zero of these shifts is unsure by about that much, and those from the blank were mostly more negative than the measured ones.", "threshold_shift_of_all_cells_V": {"mean": -0.353, "standard_error": 0.078, "cells": 125, "mean_from_the_stack_with_no_layer": -0.095}, "left_out_of_the_mean_because": "the gap was under 0.2 eV", "r2SCAN": {"vacuum_step_hafnia_less_silica_eV": 0.522, "slab_gap_eV": 0.048, "highest_filled_state_shares": {"O": 0.45, "Si": 0.15, "Hf": 0.02, "Al": 0.01, "Ag": 0.38}, "lowest_empty_state_shares": {"O": 0.39, "Si": 0.48, "Hf": 0.0, "Al": 0.0, "Ag": 0.12}, "threshold_shift_V": -1.918, "largest_force_left_eV_per_angstrom": 0.584, "dopants": {"Ag": {"effective_coordination_number": 3.79, "oxygen_bond_angstrom": 2.353, "share_of_its_oxygens_on_Si": 0.67, "share_of_its_oxygens_on_Hf": 0.56}, "Al": {"effective_coordination_number": 3.86, "oxygen_bond_angstrom": 1.767, "share_of_its_oxygens_on_Si": 0.4, "share_of_its_oxygens_on_Hf": 0.6}}, "Si_O_Si_bridges": 42, "oxygens_on_one_Si": 11, "O_O_bonds": 0}, "structure_from_the_learned_potentials": {"cell_angstrom": [10.5, 10.5, 29.0], "elements": "O O Si O Si O O O O O Si Si O O O O O O O Si O O Si O O O O O Si O O O O Si O Si O Si O O Si O O O Si O O O Si O Si Si Si Si Si O O O O O O O O O Si Si Si Si O Si O Si O O O Hf O O O O O O O Hf Hf O O O O O Hf Hf O O O O O O Hf Hf O O Hf O Hf O O Hf Hf O Hf Hf O O Hf O Hf O O Hf O O O O O O Hf O Hf O O Hf O O O Hf O Hf Hf O O Hf Hf O O O Al O O Al O O Ag O O O Ag Al O Al Al Al", "tags": "111011001000011111000100110010101011101010011011010000000011000001111111212212121112222111212211112111111221122112221222212122221122111211222112111111111111111111", "positions_angstrom": [[2.424, 3.648, 12.128], [10.121, 4.182, 9.451], [1.434, 0.687, 9.596], [2.556, 7.418, 8.943], [10.391, 3.962, 15.695], [7.224, 2.513, 13.201], [2.048, 0.667, 8.116], [3.734, 3.728, 6.182], [10.439, 1.255, 9.295], [0.396, 8.59, 7.899], [4.088, 7.032, 8.593], [5.14, 9.681, 7.064], [4.251, 5.845, 7.505], [1.404, 3.657, 15.271], [7.29, 10.007, 16.19], [7.489, 2.348, 15.848], [0.168, 7.328, 10.218], [4.466, 9.645, 14.158], [7.866, 5.01, 7.794], [4.957, 4.532, 6.867], [5.914, 10.472, 8.265], [8.224, 0.084, 9.539], [1.022, 4.642, 8.756], [4.654, 8.32, 7.803], [4.691, 2.262, 11.873], [1.414, 9.618, 10.065], [7.579, 8.41, 8.094], [7.849, 2.363, 8.533], [8.3, 2.235, 14.436], [9.134, 9.117, 6.022], [9.417, 3.418, 14.512], [1.551, 3.405, 7.844], [7.431, 4.342, 10.117], [1.189, 8.236, 9.247], [6.182, 0.177, 12.488], [10.25, 6.583, 11.637], [4.896, 8.359, 11.87], [7.139, 3.821, 8.613], [3.742, 5.909, 11.878], [9.204, 5.132, 5.65], [2.358, 5.148, 11.563], [6.347, 9.361, 5.988], [3.873, 10.435, 6.391], [2.07, 5.022, 9.927], [5.523, 9.282, 13.048], [7.524, 7.031, 5.907], [6.415, 6.258, 12.08], [2.687, 1.213, 13.28], [2.306, 0.413, 6.532], [2.325, 1.528, 10.642], [7.704, 5.474, 6.245], [7.001, 9.549, 9.089], [0.225, 5.644, 6.038], [2.143, 3.384, 6.303], [7.676, 8.526, 6.469], [5.615, 3.677, 8.084], [6.231, 4.824, 5.838], [2.024, 1.841, 5.799], [5.034, 6.716, 9.836], [8.924, 2.457, 10.93], [0.423, 7.21, 5.582], [0.58, 5.734, 7.632], [1.295, 9.807, 5.867], [1.266, 4.502, 5.474], [0.193, 8.676, 6.307], [5.045, 6.778, 11.465], [8.964, 4.063, 10.604], [8.882, 1.569, 9.558], [9.355, 5.198, 11.647], [5.798, 1.734, 12.99], [5.078, 1.794, 14.428], [3.031, 2.13, 12.02], [9.162, 6.916, 21.692], [9.174, 7.504, 12.467], [7.412, 9.668, 23.465], [5.665, 8.38, 23.086], [2.185, 8.016, 17.23], [2.167, 4.396, 21.502], [3.889, 5.464, 19.818], [3.916, 1.986, 23.524], [5.162, 7.828, 18.612], [7.336, 7.403, 16.57], [7.404, 5.401, 19.906], [9.168, 3.137, 23.09], [0.414, 0.552, 21.991], [5.67, 4.388, 21.505], [0.418, 1.986, 23.519], [4.807, 7.798, 15.944], [8.938, 5.926, 17.875], [3.311, 0.396, 16.256], [9.163, 8.38, 23.084], [9.101, 9.747, 19.422], [3.91, 9.67, 23.46], [7.414, 7.228, 23.512], [2.37, 2.847, 17.665], [5.505, 0.173, 17.802], [3.856, 2.932, 19.706], [5.666, 5.419, 17.89], [7.414, 5.797, 21.985], [7.082, 1.463, 17.568], [7.331, 0.411, 19.762], [0.469, 5.726, 19.624], [5.716, 9.557, 19.455], [10.344, 5.605, 15.924], [3.991, 6.687, 17.24], [3.911, 7.23, 23.511], [3.914, 4.425, 23.457], [2.261, 4.214, 19.421], [0.502, 1.544, 18.147], [0.41, 9.671, 23.456], [3.912, 5.799, 21.985], [9.302, 10.019, 15.829], [4.172, 0.285, 19.93], [7.418, 1.984, 23.526], [3.915, 0.552, 21.998], [0.416, 4.427, 23.453], [7.048, 6.804, 18.451], [5.668, 9.638, 21.507], [2.165, 6.918, 21.688], [5.668, 3.134, 23.092], [2.167, 1.666, 21.703], [0.059, 0.54, 19.874], [5.664, 6.912, 21.695], [2.094, 0.32, 18.43], [2.162, 9.642, 21.502], [9.166, 4.391, 21.502], [2.167, 3.138, 23.088], [5.667, 1.663, 21.71], [3.853, 1.375, 18.251], [9.697, 8.097, 15.702], [9.165, 1.666, 21.706], [7.416, 0.549, 21.998], [2.129, 5.412, 17.659], [10.198, 8.412, 18.503], [6.724, 8.388, 13.838], [2.163, 8.382, 23.081], [7.517, 8.386, 19.562], [5.602, 4.042, 19.338], [0.413, 5.801, 21.98], [7.419, 4.424, 23.46], [9.158, 9.641, 21.505], [9.216, 4.278, 19.2], [0.482, 6.772, 17.78], [0.415, 7.231, 23.507], [7.886, 5.848, 14.557], [0.423, 3.124, 19.527], [2.591, 4.13, 16.4], [3.969, 5.054, 15.959], [9.01, 0.779, 14.309], [3.736, 0.674, 14.597], [7.656, 3.051, 18.898], [9.076, 0.591, 17.738], [7.929, 8.867, 11.224], [1.178, 6.068, 12.226], [0.638, 0.128, 16.385], [10.015, 3.299, 17.175], [6.019, 4.39, 15.285], [8.784, 6.565, 15.866], [5.422, 2.685, 17.771], [7.603, 6.832, 13.203], [6.331, 8.588, 15.69], [2.093, 9.804, 16.968]]}, "structure_after_r2SCAN": {"cell_angstrom": [10.5, 10.5, 29.0], "elements": "O O Si O Si O O O O O Si Si O O O O O O O Si O O Si O O O O O Si O O O O Si O Si O Si O O Si O O O Si O O O Si O Si Si Si Si Si O O O O O O O O O Si Si Si Si O Si O Si O O O Hf O O O O O O O Hf Hf O O O O O Hf Hf O O O O O O Hf Hf O O Hf O Hf O O Hf Hf O Hf Hf O O Hf O Hf O O Hf O O O O O O Hf O Hf O O Hf O O O Hf O Hf Hf O O Hf Hf O O O Al O O Al O O Ag O O O Ag Al O Al Al Al", "tags": "111011001000011111000100110010101011101010011011010000000011000001111111212212121112222111212211112111111221122112221222212122221122111211222112111111111111111111", "positions_angstrom": [[2.269, 3.717, 12.164], [10.124, 4.129, 9.431], [1.345, 0.669, 9.565], [2.556, 7.418, 8.943], [10.084, 3.903, 15.759], [6.92, 2.517, 13.216], [2.048, 0.667, 8.116], [3.734, 3.728, 6.182], [10.284, 1.07, 9.229], [0.396, 8.59, 7.899], [4.088, 7.032, 8.593], [5.14, 9.681, 7.064], [4.251, 5.845, 7.505], [1.074, 3.586, 15.278], [7.036, 9.876, 16.133], [7.186, 2.208, 15.873], [0.155, 7.321, 10.139], [4.087, 9.545, 13.838], [7.866, 5.01, 7.794], [4.957, 4.532, 6.867], [5.914, 10.472, 8.265], [8.015, 0.046, 9.869], [1.022, 4.642, 8.756], [4.654, 8.32, 7.803], [4.435, 2.222, 11.89], [1.422, 9.617, 10.063], [7.579, 8.41, 8.094], [7.849, 2.363, 8.533], [7.985, 2.243, 14.454], [9.134, 9.117, 6.022], [9.084, 3.414, 14.569], [1.551, 3.405, 7.844], [7.446, 4.314, 10.116], [1.189, 8.236, 9.247], [6.02, 0.175, 12.459], [10.208, 6.672, 11.587], [4.929, 8.376, 11.634], [7.139, 3.821, 8.613], [3.718, 5.931, 11.839], [9.204, 5.132, 5.65], [2.295, 5.213, 11.572], [6.347, 9.361, 5.988], [3.873, 10.435, 6.391], [2.044, 5.044, 9.932], [5.339, 9.248, 12.94], [7.524, 7.031, 5.907], [6.42, 6.266, 11.948], [2.38, 1.247, 13.277], [2.306, 0.413, 6.532], [2.08, 1.615, 10.63], [7.704, 5.474, 6.245], [7.001, 9.549, 9.089], [0.225, 5.644, 6.038], [2.143, 3.384, 6.303], [7.676, 8.526, 6.469], [5.615, 3.677, 8.084], [6.231, 4.824, 5.838], [2.024, 1.841, 5.799], [5.066, 6.643, 9.769], [8.931, 2.446, 10.956], [0.423, 7.21, 5.582], [0.58, 5.734, 7.632], [1.295, 9.807, 5.867], [1.266, 4.502, 5.474], [0.193, 8.676, 6.307], [5.036, 6.754, 11.387], [8.987, 4.072, 10.602], [8.792, 1.531, 9.612], [9.376, 5.245, 11.601], [5.53, 1.688, 12.992], [4.8, 1.627, 14.426], [2.775, 2.167, 12.039], [8.884, 6.695, 21.695], [9.109, 7.651, 12.286], [7.134, 9.447, 23.468], [5.387, 8.158, 23.088], [1.946, 7.827, 17.169], [1.889, 4.175, 21.505], [3.661, 5.22, 19.819], [3.638, 1.765, 23.527], [4.896, 7.595, 18.54], [7.2, 7.2, 16.508], [7.054, 5.181, 19.894], [8.891, 2.916, 23.093], [0.136, 0.331, 21.994], [5.392, 4.166, 21.508], [0.14, 1.765, 23.522], [4.632, 7.662, 15.836], [8.748, 5.74, 18.06], [3.064, 0.15, 16.175], [8.885, 8.159, 23.087], [8.839, 9.529, 19.422], [3.632, 9.449, 23.462], [7.136, 7.007, 23.515], [2.102, 2.642, 17.64], [5.237, -0.057, 17.813], [3.579, 2.696, 19.7], [5.4, 5.204, 17.801], [7.136, 5.576, 21.988], [6.818, 1.217, 17.674], [7.051, 0.186, 19.703], [0.269, 5.514, 19.704], [5.429, 9.302, 19.463], [10.085, 5.561, 16.033], [3.744, 6.584, 17.13], [3.633, 7.009, 23.514], [3.636, 4.204, 23.46], [2.003, 3.99, 19.449], [0.236, 1.356, 18.16], [0.132, 9.45, 23.459], [3.635, 5.578, 21.988], [9.047, 10.001, 15.762], [3.884, 0.037, 19.915], [7.14, 1.763, 23.529], [3.637, 0.331, 22.0], [0.138, 4.206, 23.456], [6.832, 6.556, 18.383], [5.39, 9.417, 21.51], [1.887, 6.697, 21.69], [5.391, 2.913, 23.095], [1.889, 1.445, 21.706], [-0.214, 0.33, 19.854], [5.386, 6.691, 21.698], [1.818, 0.108, 18.378], [1.884, 9.421, 21.504], [8.888, 4.17, 21.505], [1.889, 2.917, 23.091], [5.389, 1.442, 21.713], [3.579, 1.14, 18.266], [9.424, 8.166, 15.351], [8.887, 1.446, 21.709], [7.138, 0.328, 22.001], [1.914, 5.224, 17.684], [9.941, 8.266, 18.388], [6.526, 8.383, 13.76], [1.885, 8.161, 23.084], [7.25, 8.162, 19.473], [5.286, 3.886, 19.371], [0.135, 5.58, 21.983], [7.141, 4.203, 23.463], [8.88, 9.42, 21.508], [8.926, 4.056, 19.274], [0.236, 6.53, 17.928], [0.137, 7.01, 23.51], [7.932, 5.908, 14.287], [0.17, 2.921, 19.527], [2.279, 3.957, 16.424], [3.668, 4.849, 15.88], [8.719, 0.786, 14.196], [3.416, 0.513, 14.52], [7.411, 2.816, 18.919], [8.824, 0.407, 17.716], [8.566, 10.092, 12.381], [1.149, 6.195, 12.202], [0.392, 0.032, 16.32], [9.733, 3.176, 17.196], [5.424, 3.664, 15.708], [8.657, 6.611, 15.633], [5.163, 2.474, 17.787], [7.58, 6.94, 13.023], [6.188, 8.395, 15.643], [1.806, 9.615, 16.901]]}, "run_times": ["melt and quench of 2 cells with the learned potential PET-MAD, 64 runs (162 atoms): 2,179 to 6,500 s each on 4 vCPUs (AMD EPYC, Intel Xeon).", "r²SCAN relaxation, 127 runs (162 atoms): 92 to 948 s each on 16 vCPUs (AMD EPYC, Intel Xeon).", "HSE06 single point, 4 runs (162 atoms): 328 to 1,134 s each on 16 vCPUs (AMD EPYC, Intel Xeon)."]}